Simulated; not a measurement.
{"material": "amorphous SiO₂/largely crystalline HfO₂ with an oxide layer of 75% Sr and 25% V", "family": "dipole layers between amorphous silica and largely crystalline hafnia", "design": {"dopant": "V", "codopant": "Sr", "share": 75}, "added_cations_1e14_per_cm2": {"Sr": 5.44, "V": 1.81}, "method": "Learned potentials made this structure. NEP89 quenched the two films, and PET-MAD relaxed them, and then, with every mass set to 25 u, melted the middle of the stack at 5000 K, held it at 3200 K for 4.5 ps, cooled it to 1400 K in 9 ps and then to 100 K, and relaxed it. r²SCAN at 500 eV (PAW, Γ point, dipole correction) then relaxed it for up to 12 steps, towards 0.12 eV/Å. Atoms tagged 0 stayed where the potentials put them, and those tagged 2 moved as one body. The undoped stacks' and crystalline oxides' values were calculated beforehand in the DFT code, with the same PAW files. A threshold shift is the vacuum step of a blank, which is the same stack with a layer of HfO₂, less this stack's.", "check_against_measurements": "This method missed its check: for six elements, differences between mean shifts were 0.32 V off, where 0.25 was allowed and predicting no change gives 0.44. That supports a large change's direction, and not its size. The other quantities are unchecked. Measured with Sr alone, in other stacks: the most negative of five caps of unknown dose (Kirsch et al., Applied Physics Letters, 2008), whose shifts were 0.25 to 0.6 V in size (Sivasubramani et al., VLSI Symposium 2007). No measured shift was compared for V.", "limits": "There is no silicon channel, gate metal or fixed charge, and the layer was put at the interface by hand. The potentials have no explicit long-range electrostatics. PET-MAD's energies favour large dipoles more than r²SCAN's do, so it probably exaggerates differences between layers. The slab's free faces can set its gap. The melt's height is fixed by an assumed volume for each oxide, which the added thickness mostly repeats.", "note": "This is one small glass. Its step scatters from glass to glass by 0.6 to 1.2 V, depending on the layer, so only the mean of many is a prediction. A state's shares are as the DFT code divides it among the atoms, and another division would give other shares.", "zero_of_the_shifts": "The blank only adds HfO₂ to HfO₂, which should shift nothing, yet its vacuum step lies 0.26 ± 0.05 V from that of the stack with no layer, for an unknown cause. So the zero of these shifts is unsure by about that much, and those from the blank were mostly more negative than the measured ones.", "threshold_shift_of_all_cells_V": {"mean": -0.966, "standard_error": 0.083, "cells": 128, "mean_from_the_stack_with_no_layer": -0.702}, "r2SCAN": {"vacuum_step_hafnia_less_silica_eV": -0.594, "slab_gap_eV": 2.108, "highest_filled_state_shares": {"O": 0.96, "Si": 0.0, "Hf": 0.04, "V": 0.0, "Sr": 0.0}, "lowest_empty_state_shares": {"O": 0.26, "Si": 0.0, "Hf": 0.03, "V": 0.7, "Sr": 0.0}, "threshold_shift_V": -0.696, "largest_force_left_eV_per_angstrom": 0.098, "dopants": {"Sr": {"effective_coordination_number": 5.43, "oxygen_bond_angstrom": 2.549, "share_of_its_oxygens_on_Si": 0.39, "share_of_its_oxygens_on_Hf": 0.5}, "V": {"effective_coordination_number": 3.83, "oxygen_bond_angstrom": 1.721, "share_of_its_oxygens_on_Si": 0.0, "share_of_its_oxygens_on_Hf": 0.62}}, "Si_O_Si_bridges": 46, "oxygens_on_one_Si": 5, "O_O_bonds": 0}, "structure_from_the_learned_potentials": {"cell_angstrom": [10.5, 10.5, 30.0], "elements": "O Si O Si O O O Si Si Si Si O O O O O O O Si O O O O O O O O Si Si O O O Si Si Si Si O O O O O Si O Si Si O O Si O O O Si Si Si O O Si O O O O O O O O O O Si Si O O Si O O O Hf Hf O O O O Hf Hf O O Hf O O O Hf Hf O Hf O O O O O O Hf Hf Hf O Hf Hf O O O O O O O O O Hf Hf Hf O O O O Hf Hf O O O Hf O O Hf O Hf Hf O Hf O O O O Hf O O O O V V Sr O Sr O O Sr O O O O O O O Sr O Sr Sr", "tags": "0001110010001000011100110010001011000011000011100001111111001111101111101221112211222212211111211122221112111111111222212222221111212121221222221111111111111111111", "positions_angstrom": [[5.39, 8.342, 6.098], [2.246, 3.444, 6.182], [2.34, 6.485, 8.166], [2.459, 8.838, 11.654], [9.143, 5.199, 10.987], [5.816, 9.368, 13.163], [1.194, 2.421, 5.464], [0.856, 8.887, 6.68], [7.891, 4.379, 10.328], [4.861, 2.137, 6.796], [2.404, 6.354, 6.537], [0.125, 1.775, 7.789], [9.677, 9.484, 10.576], [1.341, 10.381, 6.243], [5.27, 7.155, 8.414], [6.27, 3.005, 6.808], [5.158, 4.375, 8.657], [3.226, 3.532, 10.3], [1.725, 1.244, 11.433], [5.859, 6.817, 12.729], [3.773, 2.955, 5.889], [7.704, 4.504, 8.692], [0.971, 8.629, 12.264], [4.021, 5.241, 11.73], [3.962, 6.274, 6.168], [1.108, 8.76, 8.278], [2.57, 8.095, 10.256], [6.443, 4.4, 7.661], [5.823, 9.786, 6.712], [7.312, 9.922, 6.123], [7.361, 0.312, 10.487], [1.628, 7.661, 5.942], [4.188, 3.904, 14.668], [5.499, 5.26, 12.345], [0.986, 2.712, 8.769], [5.941, 8.342, 9.269], [6.418, 5.698, 6.669], [5.719, 9.681, 8.34], [2.76, 10.445, 11.533], [0.365, 0.73, 12.185], [4.353, 1.982, 8.348], [0.433, 1.247, 6.286], [5.031, 0.62, 6.238], [8.786, 10.09, 6.676], [10.226, 9.706, 12.082], [5.206, 8.431, 10.704], [3.512, 8.158, 12.678], [1.553, 7.498, 9.18], [9.752, 8.802, 6.412], [9.444, 0.815, 5.824], [1.853, 4.984, 5.847], [2.804, 4.056, 11.905], [0.194, 5.118, 10.49], [5.142, 8.24, 12.317], [9.147, 9.547, 13.199], [2.476, 2.383, 12.277], [7.037, 1.764, 11.146], [5.538, 2.316, 10.633], [0.121, 3.906, 9.417], [8.699, 10.322, 8.291], [7.54, 8.316, 9.582], [6.622, 4.86, 11.24], [6.138, 5.893, 18.903], [0.423, 6.604, 9.89], [1.418, 1.647, 9.924], [2.088, 3.343, 7.781], [1.322, 4.828, 11.647], [8.323, 9.755, 9.734], [4.555, 3.095, 9.515], [8.146, 2.804, 10.59], [5.508, 4.429, 13.745], [5.295, 6.881, 6.812], [2.532, 7.094, 16.531], [7.739, 0.615, 24.532], [7.411, 9.365, 22.718], [4.828, 5.743, 20.328], [0.757, 9.485, 20.051], [1.324, 1.21, 15.677], [10.18, 0.62, 24.481], [4.883, 9.372, 22.522], [7.465, 0.024, 17.865], [2.566, 5.292, 17.42], [1.049, 4.115, 23.007], [2.488, 4.114, 24.534], [4.93, 7.62, 24.48], [8.885, 5.865, 24.107], [1.199, 9.067, 15.031], [7.739, 4.115, 24.536], [2.162, 2.365, 22.719], [2.077, 2.461, 19.973], [0.731, 2.698, 16.834], [6.015, 2.818, 18.533], [7.447, 4.343, 18.866], [9.412, 9.942, 19.537], [2.489, 0.614, 24.533], [1.236, 9.186, 18.008], [0.657, 7.608, 20.834], [1.296, 0.706, 20.895], [7.411, 2.366, 22.72], [3.634, 5.864, 24.108], [3.635, 9.364, 24.107], [6.299, 4.117, 23.008], [8.531, 2.773, 19.58], [0.076, 5.754, 20.323], [4.649, 9.621, 20.417], [2.161, 9.365, 22.719], [3.44, 6.39, 18.929], [5.594, 7.706, 20.86], [2.305, 3.321, 18.076], [1.002, 4.038, 20.805], [2.914, 4.272, 13.648], [6.246, 4.21, 20.871], [6.065, 0.568, 20.849], [3.728, 3.815, 20.324], [5.278, 2.433, 20.339], [1.048, 0.615, 23.008], [8.885, 2.366, 24.109], [10.18, 4.12, 24.477], [10.134, 2.372, 22.523], [0.674, 5.935, 18.406], [7.74, 7.615, 24.533], [1.049, 7.615, 23.005], [8.884, 9.365, 24.108], [2.489, 7.614, 24.531], [10.133, 9.374, 22.521], [10.133, 5.874, 22.522], [3.17, 8.337, 18.012], [5.004, 9.142, 18.505], [3.155, 9.932, 16.587], [9.756, 6.042, 16.83], [2.161, 5.864, 22.719], [9.079, 1.25, 18.582], [6.299, 7.615, 23.007], [3.759, 1.173, 19.712], [6.298, 0.615, 23.007], [8.725, 5.763, 19.797], [7.412, 5.864, 22.721], [10.18, 7.62, 24.478], [8.576, 7.787, 17.326], [3.634, 2.364, 24.109], [4.884, 2.371, 22.525], [4.929, 4.119, 24.48], [4.93, 0.617, 24.479], [4.883, 5.874, 22.523], [1.418, 10.036, 16.288], [8.345, 9.445, 16.824], [4.703, 1.004, 13.084], [0.59, 1.661, 18.62], [1.624, 6.582, 14.262], [3.888, 4.752, 16.008], [2.834, 8.946, 19.97], [5.0, 1.044, 17.158], [9.829, 10.205, 16.577], [9.803, 6.64, 14.995], [7.024, 1.673, 12.735], [8.313, 4.818, 17.132], [4.458, 2.356, 15.026], [0.848, 4.642, 16.209], [7.485, 9.578, 15.407], [8.737, 1.091, 14.394], [9.316, 2.231, 16.75], [7.608, 7.98, 19.579], [7.908, 7.698, 13.928]]}, "structure_after_r2SCAN": {"cell_angstrom": [10.5, 10.5, 30.0], "elements": "O Si O Si O O O Si Si Si Si O O O O O O O Si O O O O O O O O Si Si O O O Si Si Si Si O O O O O Si O Si Si O O Si O O O Si Si Si O O Si O O O O O O O O O O Si Si O O Si O O O Hf Hf O O O O Hf Hf O O Hf O O O Hf Hf O Hf O O O O O O Hf Hf Hf O Hf Hf O O O O O O O O O Hf Hf Hf O O O O Hf Hf O O O Hf O O Hf O Hf Hf O Hf O O O O Hf O O O O V V Sr O Sr O O Sr O O O O O O O Sr O Sr Sr", "tags": "0001110010001000011100110010001011000011000011100001111111001111101111101221112211222212211111211122221112111111111222212222221111212121221222221111111111111111111", "positions_angstrom": [[5.39, 8.342, 6.098], [2.246, 3.444, 6.182], [2.34, 6.485, 8.166], [2.448, 8.909, 11.64], [9.142, 5.198, 10.975], [5.759, 9.462, 13.131], [1.194, 2.421, 5.464], [0.856, 8.887, 6.68], [7.882, 4.393, 10.331], [4.861, 2.137, 6.796], [2.404, 6.354, 6.537], [0.125, 1.775, 7.789], [9.666, 9.552, 10.591], [1.341, 10.381, 6.243], [5.27, 7.155, 8.414], [6.27, 3.005, 6.808], [5.158, 4.375, 8.657], [3.217, 3.595, 10.276], [1.78, 1.318, 11.439], [5.891, 6.93, 12.685], [3.773, 2.955, 5.889], [7.704, 4.504, 8.692], [0.96, 8.73, 12.261], [4.042, 5.329, 11.664], [3.962, 6.274, 6.168], [1.108, 8.76, 8.278], [2.541, 8.113, 10.267], [6.443, 4.4, 7.661], [5.823, 9.786, 6.712], [7.312, 9.922, 6.123], [7.331, 0.337, 10.484], [1.628, 7.661, 5.942], [4.116, 4.209, 14.651], [5.508, 5.376, 12.306], [0.986, 2.712, 8.769], [5.941, 8.342, 9.269], [6.418, 5.698, 6.669], [5.719, 9.681, 8.34], [2.789, 10.503, 11.527], [0.395, 0.83, 12.165], [4.353, 1.982, 8.348], [0.433, 1.247, 6.286], [5.031, 0.62, 6.238], [8.786, 10.09, 6.676], [10.215, 9.812, 12.093], [5.17, 8.478, 10.676], [3.494, 8.208, 12.66], [1.553, 7.498, 9.18], [9.752, 8.802, 6.412], [9.444, 0.815, 5.824], [1.853, 4.984, 5.847], [2.809, 4.163, 11.874], [0.18, 5.139, 10.462], [5.118, 8.317, 12.287], [9.124, 9.752, 13.204], [2.525, 2.468, 12.277], [6.987, 1.786, 11.14], [5.51, 2.348, 10.619], [0.121, 3.906, 9.417], [8.699, 10.322, 8.291], [7.535, 8.335, 9.598], [6.624, 4.911, 11.226], [6.065, 6.558, 18.77], [0.387, 6.621, 9.844], [1.463, 1.67, 9.916], [2.088, 3.343, 7.781], [1.314, 4.874, 11.594], [8.31, 9.785, 9.746], [4.535, 3.11, 9.51], [8.12, 2.818, 10.602], [5.473, 4.596, 13.726], [5.295, 6.881, 6.812], [2.602, 7.65, 16.424], [7.679, 1.312, 24.417], [7.351, 10.062, 22.603], [4.78, 6.42, 20.229], [0.734, 10.153, 19.925], [1.287, 1.756, 15.54], [10.12, 1.317, 24.366], [4.822, 10.068, 22.407], [7.443, 0.691, 17.748], [2.547, 5.878, 17.367], [0.988, 4.812, 22.892], [2.428, 4.811, 24.418], [4.869, 8.317, 24.365], [8.824, 6.562, 23.992], [1.231, 9.591, 14.893], [7.679, 4.812, 24.421], [2.101, 3.062, 22.604], [2.02, 3.126, 19.896], [0.746, 3.263, 16.715], [5.954, 3.493, 18.439], [7.372, 5.003, 18.749], [9.396, 10.562, 19.354], [2.429, 1.311, 24.418], [1.204, 9.764, 17.852], [0.621, 8.288, 20.707], [1.228, 1.381, 20.785], [7.351, 3.063, 22.605], [3.573, 6.561, 23.993], [3.574, 10.06, 23.992], [6.238, 4.814, 22.893], [8.505, 3.457, 19.441], [0.016, 6.438, 20.22], [4.605, 10.289, 20.324], [2.101, 10.062, 22.604], [3.374, 7.032, 18.865], [5.563, 8.386, 20.749], [2.28, 3.918, 17.992], [0.941, 4.724, 20.68], [2.862, 4.455, 13.588], [6.206, 4.896, 20.75], [6.013, 1.249, 20.725], [3.672, 4.504, 20.229], [5.212, 3.119, 20.249], [0.988, 1.312, 22.893], [8.825, 3.063, 23.994], [10.12, 4.817, 24.362], [10.074, 3.069, 22.408], [0.666, 6.564, 18.306], [7.679, 8.312, 24.418], [0.989, 8.312, 22.89], [8.824, 10.062, 23.993], [2.428, 8.311, 24.416], [10.073, 10.071, 22.406], [10.072, 6.571, 22.407], [3.157, 8.951, 17.898], [4.988, 9.766, 18.414], [3.152, 10.505, 16.452], [9.7, 6.626, 16.778], [2.101, 6.561, 22.604], [9.05, 1.917, 18.469], [6.238, 8.312, 22.892], [3.707, 1.842, 19.624], [6.238, 1.312, 22.892], [8.696, 6.468, 19.586], [7.351, 6.561, 22.606], [10.12, 8.317, 24.363], [8.423, 8.407, 17.072], [3.574, 3.061, 23.994], [4.823, 3.068, 22.41], [4.869, 4.816, 24.365], [4.87, 1.314, 24.364], [4.822, 6.571, 22.408], [1.406, 10.58, 16.145], [8.272, 10.108, 16.664], [4.697, 1.127, 13.297], [0.565, 2.27, 18.506], [1.605, 6.922, 14.262], [3.79, 5.206, 15.88], [2.797, 9.64, 19.829], [5.015, 1.608, 17.182], [9.794, 10.753, 16.359], [9.781, 7.108, 14.93], [6.966, 1.749, 12.727], [8.226, 5.426, 16.996], [4.372, 2.688, 15.096], [0.828, 5.228, 16.154], [7.377, 10.302, 15.274], [8.937, 1.491, 14.188], [9.333, 2.82, 16.631], [7.528, 8.66, 19.396], [7.724, 8.109, 14.133]]}, "run_times": ["melt and quench of 2 cells with the learned potential PET-MAD, 64 runs (163 atoms): 2,560 to 5,248 s each on 4 vCPUs (AMD EPYC, Intel Xeon).", "r²SCAN relaxation, 128 runs (163 atoms): 107 to 1,574 s each on 16 vCPUs (AMD EPYC, Intel Xeon).", "HSE06 single point, 4 runs (163 atoms): 439 to 1,027 s each on 16 vCPUs (AMD EPYC, Intel Xeon)."]}